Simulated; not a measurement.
{"formula": "Ca5(PO4)3F", "space_group": "P6_3/m", "property": "relaxed structure and ground state", "method": {"name": "BEEF-vdW", "program": "VASP 6.6.1", "in_general": "The crystal is relaxed with density functional theory in VASP, a plane-wave PAW code, using BEEF-vdW, a nonlocal van der Waals functional that was trained on molecules, solids and surfaces, with spin. DFT starts from a learned potential's guess (PET-MAD or PET-OMat) where that lies near the starting structure, and from the starting structure too where the guess goes far. A few collinear magnetic orders are tried wherever a moment survives, and the relaxation keeps the starting symmetry unless such an order lowers it. All this is at 0 K, for perfectly ordered crystals, without zero-point energy, spin–orbit coupling or a Hubbard U. VASP gives the energies, forces and stresses, and our own optimiser moves the atoms and the cell, with the stress corrected for the finite cutoff."}, "structure": {"cell": {"a": 9.541, "c": 6.933}, "sites": [["Ca", "4f", "1/3", "2/3", 0.0011], ["Ca", "6h", 0.0004, 0.2462, 0.25], ["P", "6h", 0.3986, 0.3698, 0.25], ["O", "6h", 0.1561, 0.6697, 0.25], ["O", "6h", 0.5351, 0.1224, 0.25], ["O", "12i", 0.083, 0.3412, 0.5703], ["F", "2a", 0, 0, 0.25]], "relaxed_in": "BEEF-vdW", "starting_structure": "a measured one from the Crystallography Open Database", "before_relaxation": {"space_group": "P6_3/m", "cell": {"a": 9.372, "c": 6.883}, "sites": [["Ca", "4f", "1/3", "2/3", 0.0011], ["Ca", "6h", 0.0071, 0.249, 0.25], ["P", "6h", 0.3984, 0.369, 0.25], ["O", "6h", 0.1575, 0.6731, 0.25], ["O", "6h", 0.5335, 0.1211, 0.25], ["O", "12i", 0.084, 0.3411, 0.5708], ["F", "2a", 0, 0, 0.25]]}}, "values": {"volume_Å3_per_atom": 13.01, "density_g_per_cm3": 3.06, "formation_energy_eV_per_atom": -3.049, "band_gap_eV": 5.75, "least_direct_gap_eV": 5.79, "magnetic_order": "none"}, "measured": ["Measured at an unlisted temperature: a = 9.372 Å and c = 6.883 Å (source paper unknown; COD 2104755). The relaxed volume is 4.4% larger. In the measured cell, the relaxed fractional coordinates put every atom within 0.06 Å of its measured place."], "notes_on_the_results": {"notes": ["Relaxed Ca₅(PO₄)₃F: space group P6_3/m, 42 atoms in the primitive cell, 13.01 Å³ per atom, 3.06 g/cm³", "Neighbours: Ca1 has 9 O (3 at 2.43, 3 at 2.48 and 3 at 2.86 Å). Ca2 has 1 F at 2.35 Å and 6 O (5 at 2.38 to 2.49 and 1 at 2.82 Å) [distorted CaFO₆ pentagonal bipyramid]. P has 4 O (3 at 1.55 and 1 at 1.56 Å). O1 and O3 have 1 P at 1.55 Å and 3 Ca (2 at 2.38 to 2.49 and 1 at 2.82 to 2.86 Å). O2 has 1 P at 1.56 Å and 3 Ca (1 at 2.40 and 2 at 2.48 Å). F has 3 Ca at 2.35 Å. The shortest Ca–P distance is 3.07 Å and Ca–Ca 3.45 Å.", "Formation energy: −3.049 eV per atom, from fcc Ca (space group Fm-3m), black P (space group Cmce; measured enthalpies start from red P or else from white P, which lies higher), O₂ molecules and F₂ molecules.", "Magnetism: no moments survive from a start with parallel spins.", "Band gap (BEEF-vdW): 5.75 eV, indirect, from a point near k = (0.2, 0.13, 0) to Γ. At their nearest, the two edges' k-points lie 0.22 Å⁻¹ apart. The least direct gap is 5.79 eV, at Γ. Here k is in the reciprocal axes of the conventional cell."]}, "run_times": {"this_calculation": ["The learned potential PET-MAD, first guess at the structure, which DFT may not use (42 atoms): 18 s on 4 vCPUs (Intel Xeon).", "VASP, BEEF-vdW single point, 2 runs (42 atoms): 2.1 min (12 k-points, spin-polarised, light settings) and 3.8 min (80 k-points) on 32 vCPUs (AMD EPYC).", "The learned potential PET-OMat, finite-difference Hessian to precondition DFT's relaxation (42 atoms): 11 s on 4 vCPUs (Intel Xeon).", "VASP, BEEF-vdW relaxation (42 atoms, 12 k-points, 5 steps): 7.4 min on 32 vCPUs (AMD EPYC).", "VASP, BEEF-vdW single point with band energies (42 atoms, 36 k-points, bands at 66 k-points): 13 min on 32 vCPUs (AMD EPYC).", "Together these used 14 vCPU-hours."]}}